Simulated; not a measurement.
{"formula": "SrAcMo2O8", "space_group": "I-4m2", "property": "band gap", "method": {"name": "HSE06, without phonons or spin–orbit coupling", "program": "dft", "known_error": "In our one test on a magnet of a 4d or 5d metal HSE06's gap was about 2 eV wider than the measured one, and in 44 magnetic insulators of 3d metals it missed by 0.7 eV on average."}, "notes": ["Whether the gap is direct is judged in the zone of the magnetic cell, which is twice as large as the crystal's primitive cell and folds its bands.", "Spin–orbit coupling, which is left out, may change this gap.", "An atomic sphere holds only a third to three quarters of a 4d or 5d ion's spin.", "The remaining notes are on the crystal's structure and ground state.", "The gap in r²SCAN+U may be too narrow, but a U on Mo or W can also open a gap in a crystal that is really a metal.", "r²SCAN+U can choose the wrong magnetic order, or give one to a crystal that really has none.", "A U can give moments to a compound with one d electron that really has none, as it does the metal SrVO₃, and VO₂, whose ions really pair."], "caution": "Some of these results are doubtful; see the notes after them.", "structure": {"cell": {"a": 7.677, "c": 6.954}, "sites": [["Sr", "2a", 0, 0, 0], ["Ac", "2c", 0, 0.5, 0.25], ["Mo", "2b", 0, 0, 0.5], ["Mo", "2d", 0, 0.5, 0.75], ["O", "8i", 0.1809, 0, 0.6729], ["O", "8i", 0.3218, 0, 0.0892]], "relaxed_in": "r²SCAN+U (U = 2.7 eV on Mo)", "starting_structure": "a calculated one from the Alexandria database"}, "values": {"band_gap_eV": 1.22, "gap_type": "indirect", "least_direct_gap_eV": 1.38, "band_gap_with_spin_orbit_eV": null, "sizes_of_the_largest_moments_within_atomic_spheres_μB": {"Mo": 0.44}}, "ground_state": {"method": "r²SCAN+U", "program": "dft", "energy_above_hull_meV_per_atom": 76, "band_gap_eV": 0.84, "band_gap_with_spin_orbit_eV": 0.84, "magnetic_order": "antiferromagnetic"}, "notes_on_the_results": {"notes": ["HSE06 can hold up moments and open a false gap in a compound of a 4d or 5d metal that is really a metal, as many ruthenates and molybdates are.", "HSE06 with spin–orbit coupling isn't set up here for magnets. The change that the coupling makes in r²SCAN+U would leave a gap of 1.22 eV, but what it does to this partly filled shell there needn't hold in HSE06."]}, "run_times": {"this_property": ["HSE06 single point with band energies, 2 runs (24 atoms, 3×3×3 k-mesh, bands at 2 k-points, spin-polarised): 53 to 67 s each on 32 vCPUs.", "PBEsol+U single point, 2 runs (24 atoms, 8 k-points, spin-polarised): 30 to 32 s each on 4 vCPUs (Intel Xeon).", "PBEsol+U search for the lowest filling of the orbitals (24 atoms, 8 k-points, spin-polarised, light settings): 82 s on 4 vCPUs (Intel Xeon).", "Together these used 74 vCPU-minutes."]}}